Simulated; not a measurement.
{"formula": "HgMn(SeCN)4", "space_group": "I-4", "property": "Bader charges", "method": {"name": "r²SCAN, with Bader's analysis of the density", "program": "our DFT code", "known_error": "In our tests on over 100 crystals, our DFT code's and VASP's mean charges of an element differed by 0.01 e in the median, and by about 0.3 e at most, in perchlorates, where our DFT code's match a calculation with all the electrons."}, "notes": ["A Bader charge is not an oxidation state: in a salt it's usually smaller, and in an alloy it also counts how the atoms share the space.", "Our own script averages the atoms' charges, and gives any maximum of the density on a bond between two like atoms of a non-metal or metalloid to those atoms.", "The values leave out spin–orbit coupling.", "The remaining notes are on the crystal's structure and ground state.", "r²SCAN can choose the wrong magnetic order, or give one to a crystal that really has none."], "caution": "The crystal's structure or ground state is in some doubt; see the notes after the results.", "values": {"mean_charges_e": {"Hg": 0.46, "Mn": 1.57, "C": 0.78, "N": -1.45, "Se": 0.16}, "mean_basin_volumes_Å3": {"Hg": 25.7, "Mn": 13.1, "C": 12.1, "N": 21.7, "Se": 34.8}}, "structure": {"cell": {"a": 11.47, "c": 4.817}, "sites": [["Hg", "2a", 0, 0, 0], ["Mn", "2c", 0, 0.5, 0.25], ["C", "8g", 0.0728, 0.2792, 0.885], ["N", "8g", 0.0448, 0.361, 0.0123], ["Se", "8g", 0.1184, 0.1555, 0.6852]], "relaxed_in": "r²SCAN", "starting_structure": "a measured one from the Crystallography Open Database"}, "ground_state": {"method": "r²SCAN", "program": "our DFT code", "energy_above_hull_meV_per_atom": 329, "magnetic_order": "antiferromagnetic"}, "notes_on_the_results": {"notes": ["The remaining notes are on the crystal's structure and ground state.", "Its volume ends 5% larger than in the measured structure from which it began, which is beyond the usual error.", "Without a U, the gap in r²SCAN of a compound with moments on an open d shell can be several times too narrow."]}, "run_times": {"this_property": ["Our DFT code, r²SCAN single point with Bader charges (28 atoms, 80 k-points, spin-polarised): 74 s on 16 vCPUs (AMD EPYC)."]}}